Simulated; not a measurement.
{"formula": "SrIrIn3Ga", "space_group": "Pmma", "property": "orbital make-up of the electronic states", "method": {"name": "r²SCAN, with Löwdin's projections of the states", "program": "our DFT code", "known_error": "In our tests on 61 crystals, our DFT code and VASP agreed within 0.05 eV on a centre and 1 point on a share nine times in ten, but another choice of orbitals often changes a share by 10 to 60% of itself, and typically moves a centre by 0.1 eV, or by 0.3 for an early metal's d and 0.7 for a metal's p."}, "notes": ["Our DFT code projects the states on free atoms' orbitals, made orthogonal by Löwdin's method, and our own script averages over energy, so counts and shares are approximate.", "A shell's centre is the mean energy of the middle 80% of its filled states, over all its element's atoms, and its marks are the means around their 10% and 90% points. Its count includes its share of the bonds, so a formally empty shell has one too.", "Energies are from the Fermi level, and states are counted down to −12 eV, or −17 for In 5s, In 5p, Ga 4s and Ga 4p. A shell may have gaps between its marks, so its centre is a mean and needn't be a level. Weight in a distant band can pull a mark far out, and the centre too.", "Densities of states are of both spins, and are converged to about 5%, except beside narrow peaks and in dips. Those at the Fermi level are averaged over about 0.1 eV, so beside a steep edge they take in its tail.", "The rest of the states lies in shells that aren't named, such as most elements' outer s, or in no orbital, as between the atoms. Most metals' empty p shells aren't projected on, so their neighbours' counts and shares take in part of that weight.", "The empty d shell of Sr is projected on for the shares, and not for the counts.", "The d shell of Sr is wide enough to take in part of the neighbours' states, so its weight at the Fermi level can be too high.", "These states are calculated without spin–orbit coupling, which would split In 5p and Ir 5d."], "structure": {"cell": {"a": 8.784, "b": 4.205, "c": 7.524}, "sites": [["Sr", "2e", 0.25, 0, 0.3754], ["Ir", "2e", 0.25, 0, 0.8181], ["In", "2a", 0, 0, 0], ["In", "4j", 0.0674, 0.5, 0.6874], ["Ga", "2f", 0.25, 0.5, 0.0371]], "relaxed_in": "r²SCAN", "starting_structure": "a calculated one from the Open Quantum Materials Database"}, "values": {"filled_shells": {"Ir 5d": {"electrons_per_atom": 8.1, "centre_eV": -2.81, "lower_mark_eV": -4.7, "upper_mark_eV": -1.2}, "In 5s": {"electrons_per_atom": 1.1, "centre_eV": -5.78, "lower_mark_eV": -8.8, "upper_mark_eV": -2.3}, "In 5p": {"electrons_per_atom": 2.2, "centre_eV": -3.09, "lower_mark_eV": -7.4, "upper_mark_eV": -0.6}, "Ga 4s": {"electrons_per_atom": 1.2, "centre_eV": -6.09, "lower_mark_eV": -9.3, "upper_mark_eV": -2.0}, "Ga 4p": {"electrons_per_atom": 2.2, "centre_eV": -3.14, "lower_mark_eV": -7.6, "upper_mark_eV": -0.6}}, "states_at_the_fermi_level_per_eV_per_atom": 0.2, "mean_states_per_eV_per_atom_in_ranges_from_the_fermi_level": {"−1.5 to 0 eV": 0.49, "−0.3 to 0 eV": 0.24, "0 to 0.3 eV": 0.17, "0 to 1.5 eV": 0.34}, "shares_at_the_fermi_level_percent": {"In 5p": 39, "Ga 4p": 16, "Sr 4d": 16, "Ir 5d": 15, "In 5s": 7, "Ga 4s": 2, "the rest": 5}, "states_at_the_fermi_level_per_eV_per_atom_of_its_element": {"Sr 4d": 0.19, "Ir 5d": 0.18, "In 5s": 0.027, "In 5p": 0.15, "Ga 4s": 0.019, "Ga 4p": 0.19}}, "ground_state": {"method": "r²SCAN", "program": "our DFT code", "energy_above_hull_meV_per_atom": 67, "magnetic_order": "none"}, "notes_on_the_results": {"notes": ["Within 1.5 eV of the Fermi level the density of states, per eV and atom and averaged over about 0.1 eV, is highest (0.71) at −1.00 eV. Within 1.5 eV of the Fermi level it is lowest (0.16) at +0.25 eV.", "The remaining notes are on the crystal's structure and ground state.", "The crystal lies 67 meV per atom above another structure of this formula, one from OQMD in space group Pmma too but with its atoms arranged differently."]}, "run_times": {"this_property": ["Our DFT code, r²SCAN single point with density of states, 2 runs (12 atoms, 180 k-points, 1,152-point k-mesh for the density of states): 44 to 64 s each on 16 vCPUs (Intel Xeon).", "Of these, the runs added for the analysis of the shells (methods run: r²SCAN) used 17 vCPU-minutes.", "Of these, the runs added for the analysis of the Fermi level (methods run: r²SCAN) used 12 vCPU-minutes.", "A calculation may also rest on runs that weren't added for it."]}}